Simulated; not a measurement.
{"series": "Pd in the voids of amorphous equal alloys of Ta", "what_changes": "the other metal", "about": "These values are gathered from the members' own records, and the series may have further members that aren't given here. A pair of members is compared in the methods that have both. The methods disagree on it if two put it in opposite orders, each by more than any stated margin, and it's otherwise too close to tell if one is within that margin. Signs are counted likewise. A percentage is null where the mean size is within the margin. Agreement between methods doesn't show that they're right.", "quantities": [{"quantity": "the mean solution energy of an extra atom that was put into a void, against its element, in eV", "methods_and_checks": ["Plane-wave PAW DFT, on paths that a learned potential proposed, in cells of 100 to 120 atoms that learned potentials quenched. The other methods are single points on them, and PBEsol's and RPBE's are scaled to their own volumes. This missed its check. In 16 scored cases in glasses of metals alone, the main method's mean barrier was on average 48% from the measured activation energy of diffusion (Hahn et al., 1987; Dörner and Mehrer, 1991; Sharma et al., 1994; Faupel et al., 2003; Rigoni et al., 2024), and too low in all, where our mark was 20%. So these single hops' barriers and rates shouldn't be taken for those of long-range diffusion. Changes between guests in one glass were off by a mean of 0.18 eV, or 65% of their measured size, and 8 of the 8 over 0.3 eV had the right sign. Ag's mean barrier in CuZr was 32% over a doubtful measurement that we had set aside beforehand. No solution energy was checked. Sites differ, so in nitrides and carbides a case's mean solution energy has a standard error of about 0.24 eV (34% of its typical size), and its mean barrier one of 0.23 eV (18%). In other hosts those are 0.16 eV (26%) and 0.18 eV (16%)."], "members": [{"member": "amorphous Co₅₀Ta₅₀"}, {"member": "amorphous Ni₅₀Ta₅₀", "note": "In 4 of 6 places it took a host atom's site.", "r²SCAN": 0.15, "PBEsol": 0.05, "RPBE": 0.12}, {"member": "amorphous Cu₅₀Ta₅₀", "note": "In 5 of 6 places it took a host atom's site.", "r²SCAN": -0.16, "PBEsol": -0.2, "RPBE": -0.12}, {"member": "amorphous Ru₅₀Ta₅₀", "note": "In 3 of 6 places it took a host atom's site. Its record has doubts on 1 of 6 places.", "r²SCAN": 0.03, "PBEsol": -0.08, "RPBE": -0.01}]}, {"quantity": "the mean barrier of the lowest single hop that was found from where it came to rest, in eV", "methods_and_checks": ["Plane-wave PAW DFT, on paths that a learned potential proposed, in cells of 100 to 120 atoms that learned potentials quenched. The other methods are single points on them, and PBEsol's and RPBE's are scaled to their own volumes. This missed its check. In 16 scored cases in glasses of metals alone, the main method's mean barrier was on average 48% from the measured activation energy of diffusion (Hahn et al., 1987; Dörner and Mehrer, 1991; Sharma et al., 1994; Faupel et al., 2003; Rigoni et al., 2024), and too low in all, where our mark was 20%. So these single hops' barriers and rates shouldn't be taken for those of long-range diffusion. Changes between guests in one glass were off by a mean of 0.18 eV, or 65% of their measured size, and 8 of the 8 over 0.3 eV had the right sign. Ag's mean barrier in CuZr was 32% over a doubtful measurement that we had set aside beforehand. No solution energy was checked. Sites differ, so in nitrides and carbides a case's mean solution energy has a standard error of about 0.24 eV (34% of its typical size), and its mean barrier one of 0.23 eV (18%). In other hosts those are 0.16 eV (26%) and 0.18 eV (16%)."], "members": [{"member": "amorphous Co₅₀Ta₅₀"}, {"member": "amorphous Ni₅₀Ta₅₀", "note": "In 4 of 6 places it took a host atom's site.", "r²SCAN": 1.46, "PBEsol": 1.45, "RPBE": 1.26}, {"member": "amorphous Cu₅₀Ta₅₀", "note": "In 5 of 6 places it took a host atom's site.", "r²SCAN": 1.36, "PBEsol": 1.34, "RPBE": 1.22}, {"member": "amorphous Ru₅₀Ta₅₀", "note": "In 3 of 6 places it took a host atom's site. Its record has doubts on 1 of 6 places.", "r²SCAN": 1.24, "PBEsol": 1.26, "RPBE": 1.16}]}, {"quantity": "the mean energy at that hop's top, against the guest's element, in eV", "methods_and_checks": ["Plane-wave PAW DFT, on paths that a learned potential proposed, in cells of 100 to 120 atoms that learned potentials quenched. The other methods are single points on them, and PBEsol's and RPBE's are scaled to their own volumes. This missed its check. In 16 scored cases in glasses of metals alone, the main method's mean barrier was on average 48% from the measured activation energy of diffusion (Hahn et al., 1987; Dörner and Mehrer, 1991; Sharma et al., 1994; Faupel et al., 2003; Rigoni et al., 2024), and too low in all, where our mark was 20%. So these single hops' barriers and rates shouldn't be taken for those of long-range diffusion. Changes between guests in one glass were off by a mean of 0.18 eV, or 65% of their measured size, and 8 of the 8 over 0.3 eV had the right sign. Ag's mean barrier in CuZr was 32% over a doubtful measurement that we had set aside beforehand. No solution energy was checked. Sites differ, so in nitrides and carbides a case's mean solution energy has a standard error of about 0.24 eV (34% of its typical size), and its mean barrier one of 0.23 eV (18%). In other hosts those are 0.16 eV (26%) and 0.18 eV (16%)."], "members": [{"member": "amorphous Co₅₀Ta₅₀"}, {"member": "amorphous Ni₅₀Ta₅₀", "note": "In 4 of 6 places it took a host atom's site.", "r²SCAN": 1.61, "PBEsol": 1.5, "RPBE": 1.38}, {"member": "amorphous Cu₅₀Ta₅₀", "note": "In 5 of 6 places it took a host atom's site.", "r²SCAN": 1.21, "PBEsol": 1.14, "RPBE": 1.1}, {"member": "amorphous Ru₅₀Ta₅₀", "note": "In 3 of 6 places it took a host atom's site. Its record has doubts on 1 of 6 places.", "r²SCAN": 1.28, "PBEsol": 1.18, "RPBE": 1.16}]}]}